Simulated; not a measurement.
{"formula": "CdInSbS", "space_group": "R3m", "property": "quasiparticle band gap", "method": {"name": "G₀W₀ from HSE06, without phonons or spin–orbit coupling", "program": "dft"}, "notes": ["Spin–orbit coupling on In and Sb can narrow the gap by tenths of an eV or more where their p or d states form a band edge, above all a degenerate one.", "The DFT code gives the quasiparticle levels, and our own scripts extrapolate them in plane waves and k-points and interpolate them onto a denser mesh of k-points."], "caution": "Some of these results are doubtful; see the notes after them.", "values": {"band_gap_eV": 0.5, "gap_type": "direct", "valence_top_at": "Γ", "conduction_bottom_at": "Γ", "least_direct_gap_eV": 0.5, "numerical_error_eV": 0.07, "quasiparticle_weight_at_valence_top": 0.72, "quasiparticle_weight_at_conduction_bottom": 0.74, "gap_between_the_same_states_in_HSE06_eV": 0.28, "gap_between_the_same_states_with_bare_exchange_eV": 4.5, "band_gap_with_spin_orbit_eV": null}, "structure": {"cell": {"a": 4.421, "c": 21.256}, "sites": [["Cd", "3a", 0, 0, 0], ["In", "3a", 0, 0, 0.4879], ["Sb", "3a", 0, 0, 0.869], ["S", "3a", 0, 0, 0.3689]], "relaxed_in": "r²SCAN+rVV10", "starting_structure": "a guess, made by putting other elements into a structure that a learned potential had relaxed, and scaling its cell"}, "ground_state": {"method": "r²SCAN+rVV10", "program": "dft", "energy_above_hull_meV_per_atom": 70, "band_gap_eV": 0.0, "band_gap_with_spin_orbit_eV": 0.0, "magnetic_order": "none"}, "notes_on_the_results": {"notes": ["On 256 k-points, with the screening and the empty bands cut off at 100 eV, G₀W₀'s gap is an unconverged 0.41 eV. Extrapolating the mesh, from 108 and 256 points, changes that by +0.06 eV. Extrapolating the basis, by runs with harder PAW files and cutoffs of up to 400 eV on a coarser mesh, and by a remainder that is fitted to higher cutoffs in small cells, changes it by +0.03 eV. The numerical error is about ±0.07 eV, mostly from the basis.", "A gap as narrow as HSE06's screens too strongly, and one step of GW from it is unreliable.", "The gap with spin–orbit coupling isn't given. The coupling's effect is taken from r²SCAN's band edges, and without a hybrid the crystal has hardly any gap.", "The remaining notes are on the crystal's structure and ground state.", "The ground state's bands, in r²SCAN+rVV10, touch or overlap only slightly, and that functional can close a real gap."], "on_the_method": {"known_error": "We have no test from so narrow a gap in HSE06, and in our tests on six crystals whose gaps in r²SCAN are too narrow to start from, G₀W₀ from HSE06 without spin–orbit coupling was 0.1 to 0.5 eV wider than the measured gap."}}, "run_times": {"this_property": ["G₀W₀@HSE06 quasiparticle energies with their ground state, 2 runs (4 atoms, 299 bands, 100 eV screening cutoff): 8 s (4 k-points) and 34 s (64 k-points) on 4 vCPUs.", "G₀W₀@HSE06 quasiparticle energies with their ground state, 4 runs (4 atoms): from 10 s (4 k-points, 611 bands, 165 eV screening cutoff) to 29 s (108 k-points, 299 bands, 100 eV screening cutoff) on 16 vCPUs (AMD EPYC), summing to 73 s.", "G₀W₀@HSE06 quasiparticle energies with their ground state (4 atoms, 256 k-points, 299 bands, 100 eV screening cutoff): 42 s on 60 vCPUs (Intel Xeon).", "r²SCAN+rVV10 single point with band energies (4 atoms, 392 k-points, bands at 14 k-points): 5 s on 4 vCPUs (AMD EPYC).", "r²SCAN single point, 2 runs (4 atoms): 6 s (108 k-points) and 28 s (2,048 k-points) on 4 vCPUs (AMD EPYC).", "r²SCAN single point with band energies, 2 runs (4 atoms, 392 k-points): 9 s (bands at 3 k-points) and 20 s (bands at 213 k-points) on 4 vCPUs (AMD EPYC).", "r²SCAN single point with band energies (4 atoms, 392 k-points, bands at 663 k-points): 11 s on 16 vCPUs (AMD EPYC).", "Together these used 72 vCPU-minutes."]}}